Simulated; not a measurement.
{"title": "CH₃* + H* → CH₄(g), at two bonded surface atoms (Ga–CH₃ and Sb–H) on GaSb(110)", "sort": "recombinative desorption", "process": "epitaxy on GaSb from the vapour, or its doping, pretreatment or contamination", "equation": "CH₃* + H* → CH₄(g)", "surface": "GaSb(110): unreconstructed, and the face of cleavage rather than the usual one of growth. It is clean but for the reacting site. The site is two bonded surface atoms (Ga and Sb), of which the first bears CH₃ and the second H. In the equation, * marks a group on the surface.", "series": [{"series": "recombinative desorption, as the crystal changes (reaction: CH₃* + H* → CH₄(g); face: (110); cover of the other sites: none; site: two bonded surface atoms)", "what_changes": "the crystal", "here": "GaSb, at two bonded surface atoms (Ga–CH₃ and Sb–H)"}, {"series": "recombinative desorption, as the reaction changes (crystal: GaSb; face: (110); cover of the other sites: none; site: two bonded surface atoms)", "what_changes": "the reaction", "here": "CH₃* + H* → CH₄(g), at two bonded surface atoms (Ga–CH₃ and Sb–H)"}, {"series": "recombinative desorption, as the site changes (reaction: CH₃* + H* → CH₄(g); crystal: GaSb; face: (110); cover of the other sites: none)", "what_changes": "the site", "here": "at two bonded surface atoms (Ga–CH₃ and Sb–H)"}], "method": {"slab": "The slab has 5 atomic layers, and was built at the bulk's r²SCAN+rVV10 lattice constants. Its lowest layer is held, as is the underside's ending of H. The top's reconstruction and cover were chosen, and weren't tested against others. For this record DFT relaxed all but the 24 held atoms of the slab's 77 (Ga₃₀Sb₃₀CH₁₆), in a periodic cell of 12.95 by 12.21 Å at 90° (1.58 nm²) that is 25 Å high.", "dft": "Plane-wave PAW DFT in our DFT code, with a cutoff of 510 eV (around which the plane waves fade out), a 2×2 mesh of k-points shifted from Γ by 0.5 and 0.5 of a step, Gaussian smearing of 0.02 eV and a dipole correction. Each gas is one molecule in a box, at the same cutoff. Structures were converged on r²SCAN+rVV10's own forces, to 0.03 eV/Å unless a doubt says otherwise, by our optimiser, in which a learned potential only chooses the next point. Each energy is then a single point with a search for lower electronic states, magnetic ones included. The values in HSE06-D3(BJ), rev-vdW-DF2, RPBE and ωB97M-V are such single points on r²SCAN+rVV10's structures, and not those methods' own minima or saddles. RPBE has no dispersion term, so can put a state that dispersion binds, as it does a large adsorbed molecule, far too high.", "search": "Paths were searched with the potential PET-MAD (PET-MAD-S 1.6, learned from r²SCAN without spin), with D3(BJ) added. From 1 choice of reacting atoms it relaxed 96 poses with the bonds half made, tried to climb from 2 of them to saddles, and drove the bonds from 10 other starts, and found 7 paths, repeats included. One of the lowest paths was then tried in DFT. Each saddle has a negative curvature in DFT, and was followed down on both sides. A lower path, or another reaction altogether, may exist.", "zero_point_terms": "They are harmonic, from the vibrations of 11 atoms at and around the reacting bonds, with all the others held. Each is for r²SCAN+rVV10's own states, and needn't suit a method whose value is between others.", "warnings": "The optimiser's points go through the program's interface for dynamics, which can warn of a trajectory's energy whenever the search jumps to an unrelated structure. A real change of electronic state at a given structure shows against its single point, and is then listed as a doubt."}, "known_errors": ["This sort of step missed our check against measurements. Against 6 measured barriers to the desorption of H₂ from Si, Ge and diamond, and of HCl and HBr from Ge, with zero-point terms added and the lowest of our mechanisms for each, r²SCAN+rVV10 was off by 0.33 eV on average (15% of their mean size), and too high in 4. On the same structures the error was 0.34 eV (15%) in HSE06-D3(BJ), 0.43 eV (19%) in rev-vdW-DF2, 0.49 eV (21%) in RPBE. Of 8 differences over 0.3 eV between those cases, r²SCAN+rVV10 had the right sign in 8, and was off by 0.63 eV (39%) on average. Most of the references rest on desorption peaks with an assumed prefactor, and are uncertain by about 15%. The largest misses, on diamond, are each for one mechanism. ", "In 94 random steps of this kind, a second search with two to four times the tries found a path more than 0.1 eV lower, or one with no barrier, in 6, where barriers averaged 1.0 eV. Six slower ones hadn't ended, and neither search can find a mechanism that wasn't among its routes.", "On our structures, mostly of non-metals, VASP's single points repeated 133 of r²SCAN+rVV10's barriers to 0.008 eV on average (1% of their mean size), and 159 reaction energies to 0.012 eV (1%). A finer k-mesh moved such values by under 0.01 eV on average (under 1%), and by 0.17 eV at most.", "Energies are electronic ones, extrapolated to no smearing, with no zero-point, thermal or entropy terms and no spin–orbit coupling. They hold for this slab and coverage, and the slab's size wasn't varied for this case."], "reacting_bonds": {"site_and_mechanism": "the two groups join and leave", "bonds_to_form": ["C74–H73"], "bonds_to_break": ["Ga8–C74", "Sb4–H73"]}, "outcome": "One saddle was found on the path.", "values": [{"quantity": "barrier", "definition": "The energy of the saddle less that of the surface before the step. The path itself starts 0.33 eV above the latter, and no barrier between those two was calculated.", "eV": {"r²SCAN+rVV10": 1.34, "HSE06-D3(BJ)": 1.43, "rev-vdW-DF2": 1.25, "RPBE": 1.29, "ωB97M-V": 1.63}, "agreement": "The slab's 4 methods with dispersion span 0.38 eV, or 28% of r²SCAN+rVV10's value.", "zero_point_term_to_add_eV": {"r²SCAN+rVV10": -0.05}}, {"quantity": "reverse barrier", "definition": "The energy of the saddle less that of the path's end.", "eV": {"r²SCAN+rVV10": 1.87, "HSE06-D3(BJ)": 1.94, "rev-vdW-DF2": 1.87, "RPBE": 2.01, "ωB97M-V": 2.11}, "agreement": "The slab's 4 methods with dispersion span 0.24 eV, or 13% of r²SCAN+rVV10's value.", "zero_point_term_to_add_eV": {"r²SCAN+rVV10": -0.13}}, {"quantity": "reaction energy", "definition": "The energy of the products apart less that of the surface before the step. It's negative where the step releases energy. The surface after is the lowest of 2 relaxed forms.", "eV": {"r²SCAN+rVV10": -0.36, "HSE06-D3(BJ)": -0.28, "rev-vdW-DF2": -0.48, "RPBE": -0.85, "ωB97M-V": -0.26}, "agreement": "The slab's 4 methods with dispersion agree on the sign, and span 0.22 eV, or 61% of r²SCAN+rVV10's value. RPBE, without dispersion, has the same sign as r²SCAN+rVV10.", "zero_point_term_to_add_eV": {"r²SCAN+rVV10": 0.06}}, {"quantity": "reaction energy before anything leaves", "definition": "The energy of the path's end less that of the surface before the step.", "eV": {"r²SCAN+rVV10": -0.53, "HSE06-D3(BJ)": -0.51, "rev-vdW-DF2": -0.62, "RPBE": -0.72, "ωB97M-V": -0.48}, "agreement": "The slab's 4 methods with dispersion agree on the sign, and span 0.14 eV, or 26% of r²SCAN+rVV10's value. RPBE, without dispersion, has the same sign as r²SCAN+rVV10.", "zero_point_term_to_add_eV": {"r²SCAN+rVV10": 0.09}}, {"quantity": "desorption energy of what leaves", "definition": "The energy of the products apart less that of the path's end. It includes the surface's relaxation afterwards, and no barrier to it was searched for.", "eV": {"r²SCAN+rVV10": 0.18, "HSE06-D3(BJ)": 0.23, "rev-vdW-DF2": 0.14, "RPBE": -0.13, "ωB97M-V": 0.22}, "agreement": "The slab's 4 methods with dispersion agree on the sign, and span 0.09 eV, or 50% of r²SCAN+rVV10's value. RPBE, without dispersion, has the opposite sign to r²SCAN+rVV10.", "zero_point_term_to_add_eV": {"r²SCAN+rVV10": -0.02}}], "rate_constants": {"about": "log₁₀ of rates in s⁻¹ over one saddle at one site, by harmonic transition-state theory. Each takes its method's energies, and r²SCAN+rVV10's quantum vibrations of the atoms that the zero-point terms cover, with those under 50 cm⁻¹ raised to that. The spread is that of the methods with dispersion. It isn't the whole error, since tunnelling, other paths, anharmonic motion and the other atoms' entropy are left out. None is given where a barrier is too low for the theory, or from a molecule that the method binds by under 3kT. They haven't been checked against measurements, and aren't rates of growth or etching.", "tables": [{"of": "From the surface before the step over the saddle.", "rates": [{"celsius": 400, "log10_per_second": {"r²SCAN+rVV10": 3.1, "HSE06-D3(BJ)": 2.4, "rev-vdW-DF2": 3.7, "RPBE": 3.4, "ωB97M-V": 0.9}, "spread_in_decades": 2.8}, {"celsius": 550, "log10_per_second": {"r²SCAN+rVV10": 4.9, "HSE06-D3(BJ)": 4.3, "rev-vdW-DF2": 5.4, "RPBE": 5.2, "ωB97M-V": 3.1}, "spread_in_decades": 2.3}, {"celsius": 700, "log10_per_second": {"r²SCAN+rVV10": 6.1, "HSE06-D3(BJ)": 5.6, "rev-vdW-DF2": 6.6, "RPBE": 6.4, "ωB97M-V": 4.6}, "spread_in_decades": 2.0}]}, {"of": "Backwards from the path's end over the saddle. The molecule can desorb instead, so this doesn't rank gases by how readily they react.", "rates": [{"celsius": 400, "log10_per_second": {"r²SCAN+rVV10": null, "HSE06-D3(BJ)": -2.8, "rev-vdW-DF2": null, "RPBE": null, "ωB97M-V": -4.1}}]}]}, "states": {"about": "All of these are r²SCAN+rVV10's, unless a key names another method. An atom's number is its place in the cell, and a bonded neighbour is any atom within about 1.3 times the sum of the covalent radii, which at a saddle can be a mere contact. Energies count from the surface before the step, with any arriving gas far away. An imaginary wavenumber is from DFT's curvature along a direction that the optimiser's model gave, so its size is a lower limit. Stiff vibrations are the harmonic ones above 1300 cm⁻¹, of the atoms around the reacting bonds alone. A slab's gap and edges are those of the whole thin slab at its k-points, surface states and underside included, so they aren't the material's own. Those points omit Γ, so they can overstate even the slab's gap, and serve only to compare states. Where a molecule has no bound empty level, its LUMO is a state of its box. The dipole is the whole cell's, and is positive where its positive end is on top.", "in_order": [{"state": "the surface before the step", "is": "a minimum", "energy_eV": 0.0, "lengths_Å": {"C74–H73": 4.36, "Ga8–C74": 1.97, "Sb4–H73": 1.71}, "stiff_vibrations_per_cm": [1444, 1445, 1922, 3019, 3110, 3116], "bonded_neighbours_Å": {"Sb4": "H73 1.71, Ga7 2.64, Ga16 2.66, Ga8 2.75", "Ga8": "C74 1.97, Sb5 2.65, Sb20 2.67, Sb4 2.75", "H73": "Sb4 1.71", "C74": "H75 1.09, H77 1.09, H76 1.09, Ga8 1.97"}, "bader_charges_e": {"Sb4": 0.01, "Ga8": 0.69, "H73": -0.29, "C74": -0.39}, "gap_eV": {"r²SCAN+rVV10": 1.37, "HSE06-D3(BJ)": 1.73}, "band_edges_from_the_vacuum_eV": {"r²SCAN+rVV10": {"highest_filled": -4.99, "lowest_empty": -3.62}, "HSE06-D3(BJ)": {"highest_filled": -5.14, "lowest_empty": -3.41}}, "dipole_e_Å": 0.08}, {"state": "the path's start", "is": "a minimum", "energy_eV": 0.33, "lengths_Å": {"C74–H73": 3.03, "Ga8–C74": 1.97, "Sb4–H73": 1.77}, "other_bonds_since_the_reactants": "Ga8–H73 formed, and Sb4–Ga8 parted"}, {"state": "the saddle", "is": "a saddle", "energy_eV": 1.34, "lengths_Å": {"C74–H73": 1.61, "Ga8–C74": 2.15, "Sb4–H73": 2.04}, "angles_deg": {"Ga8–C74–H73": 52, "Sb4–H73–C74": 166}, "imaginary_wavenumber_per_cm": 1091, "stiff_vibrations_per_cm": [1426, 1436, 1488, 2993, 3084, 3139], "bonded_neighbours_Å": {"Sb4": "H73 2.04, Ga7 2.63, Ga16 2.67, Ga8 2.98", "Ga8": "H73 1.71, C74 2.15, Sb20 2.60, Sb5 2.60, Sb4 2.98", "H73": "Ga8 1.71, Sb4 2.04", "C74": "H75 1.09, H77 1.09, H76 1.10, Ga8 2.15"}, "bader_charges_e": {"Sb4": -0.22, "Ga8": 0.58, "H73": -0.1, "C74": -0.36}, "gap_eV": {"r²SCAN+rVV10": 1.39, "HSE06-D3(BJ)": 1.74}, "dipole_e_Å": 0.11}, {"state": "the path's end", "is": "a minimum", "energy_eV": -0.53, "lengths_Å": {"C74–H73": 1.09, "Ga8–C74": 3.3, "Sb4–H73": 3.6}, "bonded_neighbours_Å": {"Sb4": "Ga7 2.63, Ga8 2.63, Ga16 2.67", "Ga8": "Sb20 2.62, Sb4 2.63, Sb5 2.63", "H73": "C74 1.09", "C74": "H75 1.09, H77 1.09, H73 1.09, H76 1.09"}, "bader_charges_e": {"Sb4": -0.29, "Ga8": 0.36, "H73": -0.01, "C74": -0.02}, "gap_eV": {"r²SCAN+rVV10": 1.35, "HSE06-D3(BJ)": 1.7}, "dipole_e_Å": 0.09}, {"state": "the surface after the step", "is": "a minimum", "bonded_neighbours_Å": {"Sb4": "Ga7 2.63, Ga8 2.63, Ga16 2.67", "Ga8": "Sb20 2.61, Sb5 2.63, Sb4 2.63"}, "bader_charges_e": {"Sb4": -0.29, "Ga8": 0.33}, "gap_eV": {"r²SCAN+rVV10": 1.35, "HSE06-D3(BJ)": 1.69}, "band_edges_from_the_vacuum_eV": {"r²SCAN+rVV10": {"highest_filled": -5.06, "lowest_empty": -3.72}, "HSE06-D3(BJ)": {"highest_filled": -5.2, "lowest_empty": -3.51}}, "dipole_e_Å": 0.03}, {"state": "the leaving gas", "is": "a molecule of CH₄", "lengths_Å": {"C74–H73": 1.09}, "bonded_neighbours_Å": {"H73": "C74 1.09", "C74": "H75 1.09, H77 1.09, H76 1.09, H73 1.09"}, "bader_charges_e": {"H73": -0.01, "C74": 0.02}, "homo_lumo_gap_eV": {"r²SCAN+rVV10": 9.74, "HSE06-D3(BJ)": 10.18}}]}, "structures": {"about": "Positions in Å of the reacting groups and the atoms that hold them, with the vacuum along +z. The slab is periodic in its plane, so two bonded atoms may be printed a cell apart. The minima and saddles are r²SCAN+rVV10's.", "the path's start": "Sb4 2.06 4.25 16.22; Sb5 6.46 4.26 16.30; Ga7 -0.11 5.54 15.51; Ga8 4.72 6.21 16.09; Ga16 2.11 2.95 13.89; Sb20 4.38 7.57 13.85; H73 3.08 5.48 15.46; C74 4.20 7.09 17.76; H75 4.13 6.36 18.56; H76 4.96 7.83 18.02; H77 3.24 7.61 17.66", "the saddle": "Sb4 2.13 4.23 16.30; Sb5 6.48 4.21 16.30; Ga7 -0.03 5.53 15.56; Ga8 4.55 5.89 15.79; Ga16 2.19 3.05 13.91; Sb20 4.29 7.54 13.81; H73 3.20 5.88 16.83; C74 4.11 6.98 17.59; H75 4.26 6.38 18.48; H76 4.94 7.69 17.48; H77 3.19 7.56 17.66", "the path's end": "Sb4 2.15 4.26 16.28; Sb5 6.48 4.27 16.28; Ga7 0.00 5.56 15.53; Ga8 4.31 5.57 15.55; Ga16 2.15 3.00 13.93; Sb20 4.32 7.56 13.85; H73 3.28 7.30 17.86; C74 4.26 7.34 18.33; H75 4.46 6.42 18.87; H76 5.03 7.51 17.57; H77 4.28 8.19 19.02"}, "run_times": ["relaxations with the learned potential PET-MAD and D3(BJ) (77 atoms): 32 s on 8 vCPUs (AMD EPYC).", "search for the step's paths with the learned potential PET-MAD and D3(BJ) (77 atoms): 1,430 s on 16 vCPUs (AMD EPYC).", "r²SCAN+rVV10 relaxation in our DFT code, with the learned potential PET-MAD choosing the steps, 3 runs (72 to 77 atoms): 62 to 82 s each on 16 vCPUs (AMD EPYC).", "r²SCAN+rVV10 single point in our DFT code, with a search for lower electronic states, 7 runs (72 to 77 atoms): 159 to 1,650 s each on 16 vCPUs (AMD EPYC, AMD EPYC 9755, Intel Xeon).", "r²SCAN+rVV10 search for saddles and their ends in our DFT code, with the learned potential PET-MAD choosing the steps (77 atoms): 703 s on 16 vCPUs (AMD EPYC).", "r²SCAN+rVV10 relaxation of a molecule in our DFT code, with the learned potential PET-MAD choosing the steps (5 atoms): 29 s on 8 vCPUs (AMD EPYC).", "r²SCAN+rVV10 single point of a molecule in our DFT code, with a search for lower electronic states (5 atoms): 23 s on 8 vCPUs (AMD EPYC 9755).", "rev-vdW-DF2 single point of a molecule in our DFT code, with a search for lower electronic states (5 atoms): 21 s on 8 vCPUs (AMD EPYC).", "RPBE single point of a molecule in our DFT code, with a search for lower electronic states (5 atoms): 6 s on 8 vCPUs (AMD EPYC 9755).", "HSE06-D3(BJ) single point of a molecule in our DFT code, with a search for lower electronic states (5 atoms): 24 s on 8 vCPUs (AMD EPYC).", "ωB97M-V single point of a molecule in our DFT code, with a search for lower electronic states (5 atoms): 56 s on 8 vCPUs (AMD EPYC).", "rev-vdW-DF2 single point in our DFT code, with a search for lower electronic states (77 atoms): 177 s on 16 vCPUs (AMD EPYC 9755).", "RPBE single point in our DFT code, with a search for lower electronic states (77 atoms): 215 s on 16 vCPUs (Intel Xeon).", "HSE06-D3(BJ) single point in our DFT code, with a search for lower electronic states (77 atoms): 24 s on one H100.", "ωB97M-V single point in our DFT code, with a search for lower electronic states (77 atoms): 72 s on one H100.", "rev-vdW-DF2 single points on 3 structures in our DFT code, with a search for lower electronic states (77 atoms): 402 s on 16 vCPUs (Intel Xeon).", "RPBE single points on 3 structures in our DFT code, with a search for lower electronic states (77 atoms): 225 s on 16 vCPUs (AMD EPYC).", "HSE06-D3(BJ) single points on 3 structures in our DFT code, with a search for lower electronic states (77 atoms): 69 s on one H100.", "ωB97M-V single points on 3 structures in our DFT code, with a search for lower electronic states (77 atoms): 247 s on one H100.", "r²SCAN+rVV10 force constants by finite differences in our DFT code, 4 runs (72 to 77 atoms): 1,433 to 2,475 s each on 16 vCPUs (Intel Xeon).", "r²SCAN+rVV10 force constants by finite differences in our DFT code (5 atoms): 83 s on 8 vCPUs (AMD EPYC 9755)."]}